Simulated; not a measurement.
{"formula": "Li5ReO6", "space_group": "C2/m", "property": "point defect", "of": {"defect": "interstitial H"}, "method": {"name": "r²SCAN supercell at one k-point, searched from several starting structures in PBEsol, corrected for its size, and set against HSE06's band edges", "program": "VASP 6.6.1, with our DFT code for the band edges and the permittivity, and pydefect 0.10.1 for the correction"}, "notes": ["Charges from +1 to −1 were calculated, in a supercell of 96 atoms whose images lie 10.0 Å apart. There, at one mean-value k-point, away from Γ, VASP relaxed twelve defect structures with PBEsol, and then, with r²SCAN, the best at each charge that the defect held. A relaxation stops, often at its first step in the second functional, once it is predicted to gain under 4 meV more in the first or 8 meV in the second, and that gain is counted. One that runs out of steps may have up to 50 meV left. The size correction (after Kumagai and Oba) uses a static permittivity of 18 to 25 by axis.", "Only its likeliest places were calculated, so a lower one may have been missed. Only the nearest neighbours are listed, so longer bonds may be left out. HSE06 often makes so wide a gap too narrow, by a few tenths of an eV or, in the widest, by over 2 eV, so levels may lie further from one edge or both than is given, and one just inside the true gap may be missed. The edges' error also passes into the formation energies of charged states, and of those with a shallow or localised carrier.", "The remaining notes are on the crystal's structure and ground state.", "The gap in r²SCAN is typically 20 to 30% too narrow, by our tests."], "values": {"host_band_gap_eV": 3.6, "stable_charges": [1, 0], "further_charges_may_be_stable": true, "transition_levels": [{"charges": "+1/0", "above_valence_band_eV": 2.58, "below_conduction_band_eV": 1.02, "kind": "electron localised at the defect"}], "formation_energy_with_fermi_level_at_valence_band_top_eV": {"+1": -2.31, "0": 0.27}, "formation_energy_with_fermi_level_in_mid_gap_eV": -0.51, "growth_for_these_energies": {"favours_the_defect": "most", "chemical_potentials_from_elements_at_0_K_eV": {"H": -0.71}, "in_equilibrium_with": ["H₂ gas at 1000 K and 1 bar"]}, "unpaired_electrons": {"+1": 0, "0": 1}, "capture_of_a_carrier": {"charge_before": 0, "captures": "hole", "zero_phonon_line_eV": 2.58, "relaxation_energy_eV": 0.95, "mean_phonon_energy_meV": 84, "huang_rhys_factor": 11.3, "classical_barrier_to_nonradiative_capture_eV": 0.69, "emission_peak_if_radiative_eV": 1.63, "emission_width_at_300_K_eV": 0.69}}, "structure": {"cell": {"a": 5.029, "b": 8.676, "c": 4.997, "beta": 110.03}, "sites": [["Li", "2a", 0, 0, 0], ["Li", "4g", 0, 0.3233, 0], ["Li", "4h", 0, 0.1663, 0.5], ["Re", "2d", 0, 0.5, 0.5], ["O", "4i", 0.2717, 0, 0.7266], ["O", "8j", 0.2304, 0.3468, 0.734]], "relaxed_in": "r²SCAN", "starting_structure": "a measured one from the Crystallography Open Database"}, "ground_state": {"method": "r²SCAN", "program": "our DFT code", "energy_above_hull_meV_per_atom": 0, "magnetic_order": "none"}, "notes_on_the_results": {"notes": ["Aligned by the mean electrostatic potential, HSE06's valence-band top lies 0.75 eV below r²SCAN's, and its conduction-band bottom 0.28 eV above r²SCAN's, whose gap is 2.57 eV with the supercell's settings. These values leave out spin–orbit coupling, which narrows the ground state's gap by 0.08 eV. Unless it is said below, a deep level stays put while those edges move, so its depth changes by that edge's shift.", "At the level (+1/0) the electron is localised on a single Re (one with 6 O neighbours). Its energy is taken from the orbital that it fills, in the distorted cell with that orbital empty, since r²SCAN would spread it out, and moves with the conduction-band bottom from r²SCAN to HSE06. It isn't known whether the defect can turn negative, since no starting structure put a second electron into the first one's distortion.", "At a charge of +1, it has 1 O at 0.97 Å. At a charge of 0 the defect has the localised electron. 61% of its orbital is on one Re, with 32% in all on three O nearby. The Re's 6 bonds to O, of 1.80 to 2.15 Å, change by between −0.01 and +0.08 Å.", "At a charge of 0 the defect can capture a hole from the valence-band top, which frees 2.58 eV. The atoms then move, by 1.4 amu^½ Å in mass-weighted distance, and give 0.95 eV to phonons, so the emission peaks at 1.63 eV. Of that relaxation, 0.38 eV is the correction for the cell's size, mostly for the ions' polarisation beyond it. The motion and its forces are only those within the cell. By the forces that set off that motion, the phonons' mean energy is 84 meV, and so the Huang–Rhys factor is 11. That makes the band 0.67 eV wide at half its height in the cold, and 0.69 eV at 300 K. The two states' parabolas cross 0.69 eV up, which is the classical barrier to capture without light. Any error in HSE06's gap passes into these energies. Stiff modes rule the phonons' mean energy, so the Huang–Rhys factor is a lower bound. The hole is taken from its band's edge, though by this method it first traps itself in this crystal, by 0.87 eV, which would lower the zero-phonon line by as much. In our tests in GaN, this method's emission peaks were 0.15 to 0.9 eV too low.", "In r²SCAN the lowest state at a charge of −1 came from the proton's own structure, and lies 0.12 eV below the best from the other starting structures. From +1 to that state the H stays bonded to O, and the highest filled orbital then has its largest share, 17%, on one Re.", "By this method an electron also traps itself in the perfect crystal, by 0.51 eV, so no more than the rest of its depth binds it to the defect.", "H₂ is taken as no richer than at 1000 K and 1 bar, and all else is at 0 K. Steam and hydrogen's other gaseous compounds are counted only as solids at 0 K, so in a crystal that hydrogen reduces easily the true formation energy is higher. With the Fermi level less than 2.31 eV above the valence-band top its energy is below zero, so it would form until it had pushed the Fermi level back."], "on_the_method": {"known_error": "This sort of defect wasn't checked systematically, but donors' levels deeper than 0.1 eV were 0.4 eV from measured ones on average, and anion vacancies' 0.6 eV; formation energies were 0.5 eV off for Schottky and Frenkel pairs, nearly all in halides, and a like calculation of neutral oxygen vacancies was 0.8 eV off."}}, "run_times": {"this_property": ["Our DFT code, r²SCAN single point (12 atoms, 100 k-points): 5 s on 4 vCPUs (AMD EPYC).", "Our DFT code, HSE06 single point with band energies (12 atoms, 100 k-points, bands at 6 k-points): 57 s on 16 vCPUs (Intel Xeon).", "Our DFT code, r²SCAN single point with band energies (12 atoms, 6×6×6 k-mesh, bands at 4 k-points): 5 s on 4 vCPUs (AMD EPYC).", "Our DFT code, r²SCAN DFPT Γ-point phonons, permittivity and Born charges with their ground state (12 atoms, 135 k-points, further k-points of its own for the field's response): 17 s on 16 vCPUs (AMD EPYC).", "pydefect, finite-size charge corrections, 20 runs: 2 to 3 s each on 4 vCPUs, summing to 46 s.", "Its runs, timed or not, include those on the perfect crystal, and any on an element, but not those behind its hull of competing phases."]}}